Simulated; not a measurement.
{"formula": "Fe3Ni6Ir", "space_group": "P2_1/m", "property": "plasma frequency and Fermi velocity", "method": {"name": "r²SCAN", "program": "The DFT code and BoltzTraP2 26.3.1", "known_error": "In our tests on 28 metals, its plasma frequencies missed the measured ones by 13% in the median and were mostly too high, most of all in the magnets Fe and FeSn, at 1.7 and 2.6 times the measured."}, "notes": ["BoltzTraP2 interpolated the bands from 14344 irreducible k-points. The sums over the Fermi surface are at 300 K, without spin–orbit coupling. The plasma frequency is Drude's, unscreened. All electrons are taken to have one mean free path λ, which isn't calculated. Correlations that make electrons heavier are left out.", "These are the figures of the magnetic order that is given, and can change much with that order.", "The remaining notes are on the crystal's structure and ground state.", "r²SCAN puts the magnetic metals Cr, Fe and Co too low in energy beside many of their compounds, so one that has been made can seem unstable, most of all where that element is among its competing phases.", "r²SCAN can give a metal moments that are too large, or that the real one lacks, and can choose the wrong order."], "values": {"plasma_frequency_eV": 3.74, "rms_fermi_velocity_1e5_m_per_s": 2.95, "resistivity_times_mean_free_path_1e-16_ohm_m2": 16.0, "lowest_plasma_frequency_eV": 3.5, "highest_plasma_frequency_eV": 4.0, "resistivity_times_mean_free_path_along_best_axis_1e-16_ohm_m2": 13.1, "resistivity_times_mean_free_path_along_worst_axis_1e-16_ohm_m2": 19.2, "spin_polarisation_of_current_percent": 83}, "structure": {"cell": {"a": 6.714, "b": 4.113, "c": 8.756, "beta": 109.21}, "sites": [["Fe", "2e", 0.0927, 0.25, 0.2269], ["Fe", "2e", 0.2985, 0.25, 0.0306], ["Fe", "2e", 0.6926, 0.25, 0.6346], ["Ni", "2e", 0.1078, 0.25, 0.741], ["Ni", "2e", 0.3079, 0.25, 0.5366], ["Ni", "2e", 0.4945, 0.25, 0.3273], ["Ni", "2e", 0.5, 0.25, 0.8326], ["Ni", "2e", 0.6921, 0.25, 0.1308], ["Ni", "2e", 0.8953, 0.25, 0.9335], ["Ir", "2e", 0.8944, 0.25, 0.4301]], "relaxed_in": "r²SCAN", "starting_structure": "a calculated one from the Alexandria database"}, "ground_state": {"method": "r²SCAN", "program": "dft", "energy_above_hull_meV_per_atom": 73, "magnetic_order": "ferromagnetic"}, "notes_on_the_results": {"notes": ["The plasma frequency is 4.00 eV at 10° from [10−1], 3.69 along b and 3.50 at 6° from [101], with a root mean square of 3.74.", "The resistivity times λ is 13.1 × 10⁻¹⁶ Ω m² along b, 16.8 at 3° from [10−1] and 19.2 at 13° from [101], with a harmonic mean of 16.0.", "The mean plasma frequency is 3.57 eV for the majority spin and 1.10 eV for the minority spin, which add in squares. In these sums the two spins have 0.17 and 0.53 states per eV and atom, with root-mean-square velocities of 5.77 and 0.99 × 10⁵ m/s. With one relaxation time, the current's spin polarisation is 83%, in favour of the majority spin."]}, "run_times": {"this_property": ["r²SCAN single point with band energies, 124 runs (20 atoms, 384 k-points, spin-polarised): from 52 s (bands at 200 k-points) to 3.6 min (bands at 199 k-points) on 16 vCPUs, summing to 4.6 h.", "BoltzTraP2, band interpolation and Boltzmann transport, 4 runs (20 atoms): from 7 s (22 bands, 95 irreducible k-points) to 31 s (24 bands, 1,826 irreducible k-points) on 4 vCPUs (AMD EPYC), summing to 64 s.", "BoltzTraP2, band interpolation and Boltzmann transport, 2 runs (20 atoms, 24 bands): 92 s (4,983 irreducible k-points) and 12 min (14,344 irreducible k-points) on 32 vCPUs.", "Together these used 80 vCPU-hours."]}}